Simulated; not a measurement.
{"layers_of": "Al", "formula": "Al", "series": "Only the coverage changes.", "face": "Al₃Ti(110)", "about": "Part of a network of reactions for the thermal atomic layer deposition of Al3Ti on itself. The slab was cut from the crystal at rev-vdW-DF2's lattice (a = 3.833, c = 8.610 Å), and is 8.1 Å thick, with its lowest 57% of atoms held and Al outermost. In rev-vdW-DF2 it had the lowest surface energy of 23 endings of 9 low-index faces that aren't polar, each in its smallest cell, at chemical potentials midway between those of the film's equilibria with its two neighbouring solids. In rev-vdW-DF2's tests of this slab with Cl, CO and an adatom, a finer k-mesh than the energies' moved an energy of adsorption by up to 0.03 eV (1.9%), a wider cell (where the site was the same) by 0.007 eV (0.5%), and more held layers by 0.07 eV (4.5%), where the percentages are of those energies' mean size.", "method": "Plane-wave PAW DFT in our DFT code. rev-vdW-DF2 made the structures and vibrations, from starts that learned potentials proposed, and r²SCAN+rVV10, optB88-vdW and RPBE are single points on those structures. optB88-vdW is close kin to rev-vdW-DF2, so their agreement shows little. RPBE has no dispersion, so it binds large fragments too weakly, to the slab and to each other. A star marks what is adsorbed. Energies are electronic, with no zero-point energy unless they say so. PET-MAD ran with D3 dispersion. The slab is Al66Ti18, with its lowest 48 atoms held, in a cell of 1.40 nm² by 25 Å, with a dipole correction. Its k-mesh is 2×2 shifted for structures and 3×3 shifted for energies, which are extrapolated from a Gaussian smearing of 0.2 eV. Each energy had a search for lower electronic states. rev-vdW-DF2's also tested for a magnet, and the other methods have spin only where it found one. Each layer is the lowest that was found with every copy whole and touching the slab, and with no atom of the slab over about 1.8 Å from its site. It has to repeat with the cell, so an order that doesn't fit is missed. Copies may not come within bonding distance, of about 1.25 single bonds, except by metal, Si or B atoms, or as bare P. Nothing here tests a layer against breaking up, or against a compound of the film.", "known_errors": ["Against 9 binding energies of H, O and small molecules on Ru, Rh and Ir, derived from measurements, the mean absolute error was 0.33 eV (29% of the mean size) in rev-vdW-DF2, 0.49 (43%) in r²SCAN+rVV10, 0.33 (29%) in optB88-vdW and 0.29 (25%) in RPBE. In rev-vdW-DF2, all of them were too strong. RPBE's error is mostly that of NH₃ and two alkanes, which it binds too weakly or not at all. In rev-vdW-DF2, 7 differences between them of over 0.2 eV (0.61 on average) were 25% off, and 100% had the right sign. So rev-vdW-DF2 missed our pass mark (0.2 eV and 25%, with differences under 50% off and 85% right in sign). Trends between faces are barely tested. No measured case had a halogen, a precursor or a large ligand, or was on Mo or a compound.", "Against the 7 densest layers seen in vacuum on Ru and Rh, the mean absolute error was 0.10 of a layer (17% of the mean size) in rev-vdW-DF2, 0.14 (23%) in r²SCAN+rVV10, 0.10 (17%) in optB88-vdW and 0.08 (14%) in RPBE. Ours end where one more molecule binds by under 30 kT, partly at assumed temperatures, and Cl's and Br's were 56% and 31% too dense in rev-vdW-DF2, though slow sticking may limit the measured ones. Against 2 measured falls of binding with coverage on Ru, the mean absolute error was 0.18 eV (41% of the mean size) in rev-vdW-DF2, 0.15 (34%) in r²SCAN+rVV10, 0.18 (40%) in optB88-vdW and 0.07 (16%) in RPBE. So rev-vdW-DF2 met our pass mark (20% in the layers, and 0.2 eV and 50% in the falls). No measured case was of a large ligand, or on Mo or a compound.", "For 42 random fragments and faces, a search twice as long from another seed differed by 0.010 eV a copy on average over 216 counts (4% of their mean change with coverage), and 0.24 at worst, where no atom of the slab had moved by over 0.8 Å. Where one had, it was 0.037 eV a copy on average over 69 counts (11% of their mean change with coverage), and 0.23 at worst.", "In 54 random cases with no spin in the narrower cells, VASP's r²SCAN+rVV10 gave the changes in a copy's mean energy with coverage within 0.011 eV of this program's on average (2.4% of their mean size), and 0.05 eV at worst."], "search": "At each count the learned potential PET-MAD began 64 to 96 relaxations, of ordered and random arrangements and of changes to the lowest. Another learned potential also ranked the lowest, with short anneals. DFT relaxed up to 4 of each count, and a lower one may exist.", "reaction": "Al(solid) → Al*", "how_to_read": "A further copy's energy is the mean for those added since the row before. Structures have z from the clean slab's highest atom. Only the last listed copy vibrates, with everything else still, and it needn't be a typical one.", "clean_face_in_rev-vdW-DF2": {"sides_Å": [[10.84, 0.0], [-2.71, 12.91]], "repeats_of_its_smallest_cell": 6, "work_function_eV": 4.3, "highest_atoms_Å": "Ti 2.71 0.00 -1.28; Ti 8.13 0.00 -1.28; Ti 5.42 4.30 -1.28; Ti 0.00 4.30 -1.28; Ti 2.71 8.61 -1.28; Ti 8.13 8.61 -1.28; Al 5.42 0.00 -1.10; Al 0.00 0.00 -1.10; Al 8.13 4.30 -1.10; Al 2.71 4.30 -1.10; Al 5.42 8.61 -1.10; Al 0.00 8.61 -1.10; Al 4.06 2.15 0.00; Al 9.49 2.15 0.00; Al 6.78 6.46 0.00; Al 1.36 6.46 0.00; Al 4.07 10.76 0.00; Al -1.36 10.76 0.00; Al 6.78 2.15 0.00; Al 1.35 2.15 0.00; Al -1.36 6.46 0.00; Al 4.07 6.46 0.00; Al 6.78 10.76 0.00; Al 1.36 10.76 0.00"}, "layers": [{"copies": 1, "per_nm²": 0.7, "each_further_copy_eV": {"rev-vdW-DF2": 0.03, "r²SCAN+rVV10": 0.07, "optB88-vdW": 0.0, "RPBE": 0.03, "range": "0.07 eV, of values near zero (0.07 eV without RPBE)", "signs": "too near zero to tell"}, "in_rev-vdW-DF2": {"copies_by_their_bonds": {"Al to 5 Al": 1}, "bonds_to_the_slab_Å": {"Al–Al": "2.64 to 2.82"}, "mean_bader_charge_e": 0.03, "work_function_eV": 4.36, "largest_move_of_a_slab_atom_Å": 0.27, "the_last_copy's_wavenumbers_cm-1": "102 198 205", "structure_Å": "Al 8.13 4.31 1.27"}}, {"copies": 3, "per_nm²": 2.1, "each_further_copy_eV": {"rev-vdW-DF2": -0.01, "r²SCAN+rVV10": -0.01, "optB88-vdW": -0.02, "RPBE": -0.01, "range": "0.01 eV, of values near zero (0.01 eV without RPBE)", "signs": "too near zero to tell"}, "mean_of_all_copies_eV": {"rev-vdW-DF2": 0.0, "r²SCAN+rVV10": 0.01, "optB88-vdW": -0.01, "RPBE": 0.0}, "in_rev-vdW-DF2": {"copies_by_their_bonds": {"Al to 5 Al": 2, "Al to 4 Al and 1 Ti": 1}, "bonds_to_the_slab_Å": {"Al–Al": "2.66 to 2.94", "Al–Ti": "2.76"}, "to_the_nearest_other_copy_Å": "2.72", "contacts_of_bonding_length_between_copies": {"Al–Al": 2}, "mean_bader_charge_e": -0.03, "work_function_eV": 4.3, "largest_move_of_a_slab_atom_Å": 0.27, "the_last_copy_is_bonded": "Al to 4 Al and 1 Ti", "the_last_copy's_wavenumbers_cm-1": "126 180 219", "structure_Å": "Al 5.42 0.00 1.29; Al 8.14 12.91 1.29; Al 5.42 12.92 1.42"}}, {"copies": 6, "per_nm²": 4.3, "each_further_copy_eV": {"rev-vdW-DF2": -0.06, "r²SCAN+rVV10": 0.01, "optB88-vdW": -0.09, "RPBE": -0.01, "range": "0.10 eV, of values near zero (0.10 eV without RPBE)", "signs": "too near zero to tell"}, "mean_of_all_copies_eV": {"rev-vdW-DF2": -0.03, "r²SCAN+rVV10": 0.01, "optB88-vdW": -0.05, "RPBE": -0.01}, "in_rev-vdW-DF2": {"copies_by_their_bonds": {"Al to 5 Al": 5, "Al to 4 Al and 1 Ti": 1}, "bonds_to_the_slab_Å": {"Al–Al": "2.67 to 2.92", "Al–Ti": "2.74"}, "to_the_nearest_other_copy_Å": "2.72 to 5.08", "contacts_of_bonding_length_between_copies": {"Al–Al": 2}, "mean_bader_charge_e": -0.01, "work_function_eV": 4.43, "largest_move_of_a_slab_atom_Å": 0.26, "the_last_copy_is_bonded": "Al to 4 Al and 1 Ti", "the_last_copy's_wavenumbers_cm-1": "141 183 223", "structure_Å": "Al -0.02 0.00 1.33; Al 5.41 0.00 1.33; Al 8.12 4.32 1.33; Al 2.70 4.30 1.31; Al -0.01 8.61 1.32; Al 2.69 0.00 1.45"}}, {"copies": 9, "per_nm²": 6.4, "each_further_copy_eV": {"rev-vdW-DF2": -0.01, "r²SCAN+rVV10": 0.02, "optB88-vdW": -0.01, "RPBE": 0.02, "range": "0.03 eV, of values near zero (0.03 eV without RPBE)", "signs": "too near zero to tell"}, "mean_of_all_copies_eV": {"rev-vdW-DF2": -0.02, "r²SCAN+rVV10": 0.01, "optB88-vdW": -0.04, "RPBE": 0.0}, "in_rev-vdW-DF2": {"copies_by_their_bonds": {"Al to 5 Al": 6, "Al to 4 Al and 1 Ti": 3}, "bonds_to_the_slab_Å": {"Al–Al": "2.68 to 2.95", "Al–Ti": "2.77 to 2.83"}, "to_the_nearest_other_copy_Å": "2.71 to 4.29", "contacts_of_bonding_length_between_copies": {"Al–Al": 6}, "mean_bader_charge_e": -0.02, "work_function_eV": 4.42, "largest_move_of_a_slab_atom_Å": 0.25, "the_last_copy_is_bonded": "Al to 4 Al and 1 Ti", "the_last_copy's_wavenumbers_cm-1": "132 167 224", "structure_Å": "Al 0.00 4.32 1.50; Al 8.13 4.28 1.55; Al 2.71 4.32 1.55; Al 5.43 8.61 1.33; Al -0.01 8.58 1.34; Al 5.42 0.02 1.35; Al 5.42 4.32 1.50; Al 0.00 0.02 1.36; Al 5.42 12.91 1.50"}}, {"copies": 12, "per_nm²": 8.6, "each_further_copy_eV": {"rev-vdW-DF2": 0.06, "r²SCAN+rVV10": 0.11, "optB88-vdW": 0.08, "RPBE": 0.08, "range": "0.05 eV, of values near zero (0.05 eV without RPBE)", "signs": "agree"}, "mean_of_all_copies_eV": {"rev-vdW-DF2": 0.0, "r²SCAN+rVV10": 0.04, "optB88-vdW": -0.01, "RPBE": 0.02}, "in_rev-vdW-DF2": {"copies_by_their_bonds": {"Al to 5 Al": 6, "Al to 4 Al and 1 Ti": 6}, "bonds_to_the_slab_Å": {"Al–Al": "2.83 to 2.94", "Al–Ti": "2.86"}, "to_the_nearest_other_copy_Å": "2.71", "contacts_of_bonding_length_between_copies": {"Al–Al": 12}, "mean_bader_charge_e": 0.0, "work_function_eV": 4.43, "largest_move_of_a_slab_atom_Å": 0.16, "the_last_copy_is_bonded": "Al to 5 Al", "the_last_copy's_wavenumbers_cm-1": "149 157 221", "structure_Å": "Al 0.00 8.61 1.57; Al 2.71 4.31 1.57; Al 2.71 12.91 1.57; Al 0.00 4.31 1.52; Al 0.00 12.92 1.52; Al 5.42 4.30 1.52; Al 5.42 12.91 1.52; Al 8.13 8.61 1.52; Al 8.13 12.91 1.57; Al 8.13 4.30 1.57; Al 2.71 8.61 1.52; Al 5.42 8.61 1.57"}}, {"copies": 15, "per_nm²": 10.7, "each_further_copy_eV": {"rev-vdW-DF2": 0.0, "r²SCAN+rVV10": -0.06, "optB88-vdW": 0.0, "RPBE": -0.05, "range": "0.06 eV, of values near zero (0.06 eV without RPBE)", "signs": "too near zero to tell"}, "mean_of_all_copies_eV": {"rev-vdW-DF2": 0.0, "r²SCAN+rVV10": 0.02, "optB88-vdW": -0.01, "RPBE": 0.01}, "in_rev-vdW-DF2": {"copies_by_their_bonds": {"Al to 5 Al": 6, "Al to 4 Al and 1 Ti": 5, "Al to 1 Al": 4}, "bonds_to_the_slab_Å": {"Al–Al": "2.71 to 2.98", "Al–Ti": "2.78 to 2.83"}, "to_the_nearest_other_copy_Å": "2.71 to 2.72", "contacts_of_bonding_length_between_copies": {"Al–Al": 30}, "mean_bader_charge_e": -0.02, "work_function_eV": 4.26, "largest_move_of_a_slab_atom_Å": 0.24, "the_last_copy_is_bonded": "Al to 5 Al", "the_last_copy's_wavenumbers_cm-1": "170 184 185", "structure_Å": "Al 0.01 12.78 1.45; Al 6.78 10.78 2.94; Al -1.35 10.76 2.94; Al 8.12 8.74 1.45; Al 4.07 10.76 2.95; Al 1.35 10.74 2.94; Al 5.42 8.67 1.59; Al 0.00 8.64 1.58; Al 2.71 12.85 1.59; Al 2.72 8.73 1.45; Al 8.14 12.88 1.57; Al 5.42 12.80 1.45; Al 2.70 4.30 1.36; Al 0.00 4.31 1.57; Al 8.14 4.31 1.36"}}, {"copies": 18, "per_nm²": 12.9, "each_further_copy_eV": {"rev-vdW-DF2": 0.09, "r²SCAN+rVV10": 0.12, "optB88-vdW": 0.06, "RPBE": 0.18, "range": "0.12 eV, 107% of their mean size (0.06 eV without RPBE)", "signs": "agree"}, "mean_of_all_copies_eV": {"rev-vdW-DF2": 0.01, "r²SCAN+rVV10": 0.03, "optB88-vdW": 0.0, "RPBE": 0.04}, "in_rev-vdW-DF2": {"copies_by_their_bonds": {"Al to 4 Al and 1 Ti": 4, "Al to 5 Al": 4, "Al to 1 Al": 4, "Al to 3 Al and 1 Ti": 4, "Al to 2 Al": 2}, "bonds_to_the_slab_Å": {"Al–Al": "2.70 to 3.02", "Al–Ti": "2.80 to 3.08"}, "to_the_nearest_other_copy_Å": "2.55 to 2.73", "contacts_of_bonding_length_between_copies": {"Al–Al": 38}, "work_function_eV": 4.26, "largest_move_of_a_slab_atom_Å": 0.19, "the_last_copy_is_bonded": "Al to 3 Al and 1 Ti", "the_last_copy's_wavenumbers_cm-1": "156 231 266", "structure_Å": "Al 2.71 8.74 1.46; Al 5.44 8.81 1.57; Al 4.07 10.76 2.96; Al 6.79 10.79 2.95; Al 8.13 -0.13 1.46; Al 8.15 8.76 1.46; Al 1.34 10.73 2.95; Al 9.49 10.76 2.94; Al 5.41 -0.20 1.57; Al 10.84 -0.02 1.60; Al 0.00 8.63 1.60; Al 5.42 6.26 2.42; Al 7.00 4.31 1.56; Al 2.70 -0.15 1.46; Al 1.28 4.30 1.45; Al -1.28 4.31 1.46; Al 5.43 2.35 2.42; Al 3.84 4.30 1.56"}}, {"copies": 21, "per_nm²": 15.0, "each_further_copy_eV": {"rev-vdW-DF2": -0.02, "r²SCAN+rVV10": -0.02, "optB88-vdW": 0.0, "RPBE": -0.06, "range": "0.06 eV, of values near zero (0.02 eV without RPBE)", "signs": "too near zero to tell"}, "mean_of_all_copies_eV": {"rev-vdW-DF2": 0.01, "r²SCAN+rVV10": 0.03, "optB88-vdW": 0.0, "RPBE": 0.02}, "in_rev-vdW-DF2": {"copies_by_their_bonds": {"Al to 1 Al": 8, "Al to 5 Al": 5, "Al to 4 Al and 1 Ti": 4, "Al to 3 Al and 1 Ti": 2, "Al to 4 Al": 1, "Al to 2 Al": 1}, "bonds_to_the_slab_Å": {"Al–Al": "2.65 to 3.15", "Al–Ti": "2.77 to 2.85"}, "to_the_nearest_other_copy_Å": "2.63 to 2.73", "contacts_of_bonding_length_between_copies": {"Al–Al": 55}, "mean_bader_charge_e": 0.0, "work_function_eV": 4.27, "largest_move_of_a_slab_atom_Å": 0.18, "the_last_copy_is_bonded": "Al to 1 Al", "the_last_copy's_wavenumbers_cm-1": "161 176 250", "structure_Å": "Al 5.05 4.15 1.45; Al 7.74 4.24 1.53; Al 5.27 8.59 1.55; Al 7.99 8.73 1.44; Al 6.66 10.70 2.93; Al 2.57 8.66 1.46; Al -0.17 8.73 1.53; Al 2.33 4.37 1.57; Al 10.45 3.93 1.55; Al 9.31 1.91 2.95; Al 3.98 10.72 2.91; Al 3.88 2.09 2.88; Al 8.05 12.80 1.68; Al 5.34 -0.06 1.71; Al 8.04 -0.08 1.44; Al 1.26 10.73 2.92; Al 1.20 1.98 2.93; Al -0.07 12.87 1.45; Al 0.40 6.27 2.46; Al 6.60 2.09 2.91; Al 9.40 10.73 2.93"}}, {"copies": 24, "per_nm²": 17.1, "each_further_copy_eV": {"rev-vdW-DF2": -0.23, "r²SCAN+rVV10": -0.23, "optB88-vdW": -0.22, "RPBE": -0.23, "range": "0.01 eV, 4% of their mean size (0.01 eV without RPBE)", "signs": "agree"}, "mean_of_all_copies_eV": {"rev-vdW-DF2": -0.02, "r²SCAN+rVV10": -0.01, "optB88-vdW": -0.03, "RPBE": -0.01}, "in_rev-vdW-DF2": {"copies_by_their_bonds": {"Al to 1 Al": 12, "Al to 5 Al": 6, "Al to 4 Al and 1 Ti": 6}, "bonds_to_the_slab_Å": {"Al–Al": "2.83 to 3.01", "Al–Ti": "2.80"}, "to_the_nearest_other_copy_Å": "2.71 to 2.72", "contacts_of_bonding_length_between_copies": {"Al–Al": 72}, "mean_bader_charge_e": 0.0, "work_function_eV": 4.32, "largest_move_of_a_slab_atom_Å": 0.1, "the_last_copy_is_bonded": "Al to 1 Al", "the_last_copy's_wavenumbers_cm-1": "152 172 243", "structure_Å": "Al 5.42 8.61 1.68; Al 8.13 8.61 1.45; Al 8.13 0.00 1.45; Al 6.78 6.46 2.90; Al 9.49 2.15 2.90; Al 0.00 8.61 1.68; Al 5.42 0.00 1.68; Al 2.71 0.00 1.45; Al 2.71 8.61 1.45; Al 9.49 6.46 2.91; Al 1.36 2.15 2.91; Al 6.78 2.15 2.91; Al 4.07 6.46 2.91; Al 1.36 10.76 2.91; Al 8.13 4.31 1.68; Al 5.42 4.31 1.45; Al 1.36 6.46 2.90; Al 4.07 2.15 2.90; Al 0.00 4.31 1.45; Al 2.71 4.31 1.68; Al 4.07 10.76 2.90; Al 8.13 12.92 1.68; Al 6.78 10.76 2.91; Al -1.35 10.76 2.90"}}], "denser_layers": "With 25 copies PET-MAD's relaxations left no such layer: a copy rose out of contact with the slab (32 starts). DFT didn't try that count. So the last row is where the search ended, and a real layer may saturate before or after it.", "unevenness": "In rev-vdW-DF2 these counts lie above patches of a thinner and a denser layer: 12 (0.26 eV a cell), 15 (0.33 eV a cell), 18 (0.65 eV a cell), 21 (0.63 eV a cell). Either the copies gather into islands, or the cell or the search missed a lower arrangement.", "whether_the_methods_agree_on_further_copies": {"margin_eV": 0.05, "on_each_member's_sign": {"agree": 3, "disagree": 0, "too_close_to_tell": 6}, "on_each_pair's_order": {"agree": 19, "disagree": 1, "too_close_to_tell": 16}}, "run_times": ["a search for a fragment's layers with the learned potential PET-MAD (114 atoms): 1,811 s on 16 vCPUs (AMD EPYC).", "anneals by molecular dynamics, and relaxations with a learned potential, and not DFT, 9 runs (85 to 108 atoms): 62 to 115 s each on one shared H100.", "relaxations with a learned potential, and not DFT, 9 runs (85 to 108 atoms): 1 to 2 s each on one shared H100.", "rev-vdW-DF2 relaxation of a slab in our DFT code, 34 runs (84 to 108 atoms): 22 to 138 s each on 16 vCPUs (AMD EPYC, Intel Xeon).", "rev-vdW-DF2 single point on a slab in our DFT code, with a search for lower electronic states, 11 runs (84 to 108 atoms): 16 to 359 s each on 16 vCPUs (AMD EPYC).", "r²SCAN+rVV10 single point on a slab in our DFT code, with a search for lower electronic states, 10 runs (84 to 108 atoms): 87 to 160 s each on 16 vCPUs (AMD EPYC).", "optB88-vdW single point on a slab in our DFT code, with a search for lower electronic states, 10 runs (84 to 108 atoms): 23 to 63 s each on 16 vCPUs (AMD EPYC).", "RPBE single point on a slab in our DFT code, with a search for lower electronic states, 10 runs (84 to 108 atoms): 21 to 52 s each on 16 vCPUs (AMD EPYC).", "rev-vdW-DF2 force constants of an adsorbate by finite differences in our DFT code, 9 runs (85 to 108 atoms): 68 to 96 s each on 16 vCPUs (AMD EPYC)."]}